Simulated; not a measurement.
{"series": "Permittivity and gap: perovskite LaMO₃, as a (001) film at +2% biaxial strain", "what_changes": "M", "about": "These values are gathered from the members' own records, and the series may have further members that aren't given here. A pair of members is compared in the methods that have both. The methods disagree on it if two put it in opposite orders, each by more than any stated margin, and it's otherwise too close to tell if one is within that margin. Signs are counted likewise. A percentage is null where the mean size is within the margin. Agreement between methods doesn't show that they're right.", "quantities": [{"quantity": "1000 over the static permittivity normal to the film", "methods_and_checks": ["DFT in VASP at 0 K, in small ordered cells, from structures that the learned potential PET-MAD proposed. Each functional has its own relaxations. A ferroelectric cell's permittivity is that of one frozen domain. So a dopant or strain that makes it more polar can lower it here, and yet raise it at room temperature, by bringing the Curie point nearer. No such permittivity has a check against measurements. Of the checks against measurements that bear on such cells, r²SCAN+rVV10 passed 2 and missed 1, as the members' records say."], "members": [{"member": "Al", "r²SCAN+rVV10": 41.6, "PBEsol": 40.5, "LDA": 42.5}, {"member": "Lu", "r²SCAN+rVV10": 38.9, "PBEsol": 37.9, "LDA": 40.1}, {"member": "Sc", "r²SCAN+rVV10": 35.2, "PBEsol": 34.0, "LDA": 35.7}], "agreement": {"margin": 0.5, "all methods": {"on_each_member's_sign": {"agree": 3, "disagree": 0}, "on_each_pair's_order": {"agree": 3, "disagree": 0}}, "PBEsol against r²SCAN+rVV10": {"on_each_member's_sign": {"agree": 3, "disagree": 0}, "on_each_pair's_order": {"agree": 3, "disagree": 0}, "mean_difference": -1.1, "mean_absolute_difference_as_percent_of_the_mean_size": 2.9, "mean_absolute_difference_in_changes_between_members_as_percent_of_their_mean_size": 3.1}, "LDA against r²SCAN+rVV10": {"on_each_member's_sign": {"agree": 3, "disagree": 0}, "on_each_pair's_order": {"agree": 3, "disagree": 0}, "mean_difference": 0.867, "mean_absolute_difference_as_percent_of_the_mean_size": 2.2, "mean_absolute_difference_in_changes_between_members_as_percent_of_their_mean_size": 10.9}}}, {"quantity": "1000 over the mean static permittivity", "methods_and_checks": ["DFT in VASP at 0 K, in small ordered cells, from structures that the learned potential PET-MAD proposed. Each functional has its own relaxations. A ferroelectric cell's permittivity is that of one frozen domain. So a dopant or strain that makes it more polar can lower it here, and yet raise it at room temperature, by bringing the Curie point nearer. No such permittivity has a check against measurements. Of the checks against measurements that bear on such cells, r²SCAN+rVV10 passed 2 and missed 1, as the members' records say."], "members": [{"member": "Al", "r²SCAN+rVV10": 34.2, "PBEsol": 33.2, "LDA": 35.5}, {"member": "Lu", "r²SCAN+rVV10": 30.6, "PBEsol": 29.0, "LDA": 31.0}, {"member": "Sc", "r²SCAN+rVV10": 29.7, "PBEsol": 27.9, "LDA": 29.6}], "agreement": {"margin": 0.5, "all methods": {"on_each_member's_sign": {"agree": 3, "disagree": 0}, "on_each_pair's_order": {"agree": 3, "disagree": 0}}, "PBEsol against r²SCAN+rVV10": {"on_each_member's_sign": {"agree": 3, "disagree": 0}, "on_each_pair's_order": {"agree": 3, "disagree": 0}, "mean_difference": -1.47, "mean_absolute_difference_as_percent_of_the_mean_size": 4.7, "mean_absolute_difference_in_changes_between_members_as_percent_of_their_mean_size": 17.8}, "LDA against r²SCAN+rVV10": {"on_each_member's_sign": {"agree": 3, "disagree": 0}, "on_each_pair's_order": {"agree": 3, "disagree": 0}, "mean_difference": 0.533, "mean_absolute_difference_as_percent_of_the_mean_size": 1.9, "mean_absolute_difference_in_changes_between_members_as_percent_of_their_mean_size": 31.1}}}, {"quantity": "the permittivity between fields of ±1 MV/cm normal to the film", "methods_and_checks": ["DFT in VASP at 0 K, in small ordered cells, from structures that the learned potential PET-MAD proposed. Each functional has its own relaxations. For such cells it has no check against measurements."], "members": [{"member": "Al", "r²SCAN+rVV10": 24.1, "PBEsol": 24.7, "LDA": 23.6}, {"member": "Lu", "r²SCAN+rVV10": 25.8, "PBEsol": 26.4, "LDA": 24.9}, {"member": "Sc", "r²SCAN+rVV10": 28.2, "PBEsol": 29.7, "LDA": 28.1}], "agreement": {"margin": 0.8, "all methods": {"on_each_member's_sign": {"agree": 3, "disagree": 0}, "on_each_pair's_order": {"agree": 3, "disagree": 0}}, "PBEsol against r²SCAN+rVV10": {"on_each_member's_sign": {"agree": 3, "disagree": 0}, "on_each_pair's_order": {"agree": 3, "disagree": 0}, "mean_difference": 0.9, "mean_absolute_difference_as_percent_of_the_mean_size": 3.5, "mean_absolute_difference_in_changes_between_members_as_percent_of_their_mean_size": 22.0}, "LDA against r²SCAN+rVV10": {"on_each_member's_sign": {"agree": 3, "disagree": 0}, "on_each_pair's_order": {"agree": 3, "disagree": 0}, "mean_difference": -0.5, "mean_absolute_difference_as_percent_of_the_mean_size": 1.9, "mean_absolute_difference_in_changes_between_members_as_percent_of_their_mean_size": 19.5}}}, {"quantity": "the gap, in eV", "methods_and_checks": ["DFT in VASP at 0 K, in small ordered cells, from structures that the learned potential PET-MAD proposed. Each functional has its own relaxations, but for the hybrids and any G₀W₀, which are on the r²SCAN+rVV10 structures. Of the checks against measurements that bear on such cells, HSE06 passed 1 and missed none, as the members' records say."], "members": [{"member": "Al", "r²SCAN+rVV10": 3.94, "PBEsol": 3.51, "LDA": 3.5, "HSE06": 4.9, "dielectric-dependent hybrid": 5.29}, {"member": "Lu", "r²SCAN+rVV10": 5.09, "PBEsol": 4.5, "LDA": 4.44, "HSE06": 6.54, "dielectric-dependent hybrid": 6.93}, {"member": "Sc", "r²SCAN+rVV10": 4.46, "PBEsol": 3.9, "LDA": 3.86, "HSE06": 5.82, "dielectric-dependent hybrid": 6.01}], "agreement": {"margin": 0.02, "all methods": {"on_each_member's_sign": {"agree": 3, "disagree": 0}, "on_each_pair's_order": {"agree": 3, "disagree": 0}}, "PBEsol against r²SCAN+rVV10": {"on_each_member's_sign": {"agree": 3, "disagree": 0}, "on_each_pair's_order": {"agree": 3, "disagree": 0}, "mean_difference": -0.527, "mean_absolute_difference_as_percent_of_the_mean_size": 11.7, "mean_absolute_difference_in_changes_between_members_as_percent_of_their_mean_size": 13.9}, "LDA against r²SCAN+rVV10": {"on_each_member's_sign": {"agree": 3, "disagree": 0}, "on_each_pair's_order": {"agree": 3, "disagree": 0}, "mean_difference": -0.563, "mean_absolute_difference_as_percent_of_the_mean_size": 12.5, "mean_absolute_difference_in_changes_between_members_as_percent_of_their_mean_size": 18.3}, "HSE06 against r²SCAN+rVV10": {"on_each_member's_sign": {"agree": 3, "disagree": 0}, "on_each_pair's_order": {"agree": 3, "disagree": 0}, "mean_difference": 1.26, "mean_absolute_difference_as_percent_of_the_mean_size": 27.9, "mean_absolute_difference_in_changes_between_members_as_percent_of_their_mean_size": 42.6}, "dielectric-dependent hybrid against r²SCAN+rVV10": {"on_each_member's_sign": {"agree": 3, "disagree": 0}, "on_each_pair's_order": {"agree": 3, "disagree": 0}, "mean_difference": 1.58, "mean_absolute_difference_as_percent_of_the_mean_size": 35.1, "mean_absolute_difference_in_changes_between_members_as_percent_of_their_mean_size": 42.6}}}]}